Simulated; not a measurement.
{"kind": "a ferroelectric domain wall in a random alloy", "material": "Al₀.₉₁₇Sc₀.₀₈₃N", "phase": "wurtzite (P6₃mc), whose non-polar parent has flat hexagonal layers. That phase is assumed, and needn't be the stable one, nor switch in practice", "condition": "on its own relaxed lattice", "wall": "180° wall on (21-30), an IDB* with a kink every 2½ cells, whose step moves those kinks", "method": "Plane-wave PAW DFT at 0 K, with no applied field and no zero-point energy, in the DFT code, whose builds are named with the runs below. The main method is r²SCAN+rVV10, on whose forces the structures were relaxed. The periodic cell has 216 sites and two walls, and is 28 Å long. It holds one random arrangement (number 2), with the guests spread evenly over the planes, and its lattice is the single domain's, relaxed in the host's shape. The wall's energy is the mean of four walls, from two cells in which the domains have changed places, so that the alloy's local preference for either domain cancels. One wall was then put at four places, 1.0 Å apart, which climbing elastic bands join. The learned potential PET-MAD proposed starts and steps. It relaxed 6 shaken copies of each single domain, 11 of each place of the wall and several starting paths for each band, and DFT tried the lowest. A copy of a single domain in which a row had reversed wasn't counted, though in a rich alloy one can be lower. The values in r²SCAN, PBEsol, LDA and HSE06 are single points on the main method's structures, stretched as each one's lattice of the pure host is, which tend to agree better than separate relaxations would. In a rich alloy the pure host's stretch leaves the other methods under stress. The DFT code's energies are on a shifted 2×2×1 k-mesh, at a cutoff of 540 eV (510 in HSE06). Its search for lower electronic states was on for each of those points, which were closed shells, without spin. Each step reverses only two columns, so its barrier goes by the few cations in those, and no mean is given.", "numerical_checks": "One arrangement in a small cell is only a sample. Along one series of AlScN the wall's energy strayed from a smooth trend by up to about 20%. Barriers hold only for the cell that is named, since in AlN eight lone defects' effects on one changed by 100% of their mean size, on average, in a cell of twice the area.", "series": ["The 180° wall on (21-30), an IDB* with a kink every 2½ cells, whose step moves those kinks, in AlN alloyed with Sc, in arrangement 2, changing the share of its Al that is replaced", "The 180° wall on (21-30), an IDB* with a kink every 2½ cells, whose step moves those kinks, in AlN with about 8% of its Al replaced, in arrangement 2, changing the guests"], "lab_check": "No measured barrier or binding energy was found, nor any directly measured wall energy, so those are unchecked. The main method met five of six marks on walls' structure and gap, which were set beforehand. At GaN's (10-10) wall one domain's Ga layers lie 7.5 pm along c from the other's N layers, against a measured 8 ± 1 (7% less), and the wall expands by 4.7 pm, against 0 ± 4, which is the miss (1.7% of the planes' spacing; Labat et al., doi:10.1021/acsnano.5b03857). That plane is lower than (11-20), as is seen. The gap there is unchanged within 0.4%, where luminescence suggests a fall of 0.55% (arXiv:1607.04036). That met its mark only barely, so small changes of a gap shouldn't be trusted. In GaN with 31% Sc, the steps between facing columns are 2% larger for the metals, and 15% smaller for N, than those imaged in a film that its authors modelled at that share (arXiv:2312.08645).", "wall_energy_mJ_per_m2": {"r²SCAN+rVV10": 275, "r²SCAN": 261, "PBEsol": 267, "LDA": 281, "HSE06": 264}, "agreement": "The methods agree on the sign of the wall's energy, and span 7% of the largest value.", "frame": "The wall lies in the xy plane, with the domain A above it and B below, and a step moves it upwards, so that B grows. From the non-polar parent, A's cations are shifted against its anions towards +x, and B's towards −x, and at a 90° wall both towards +z as well. A row is a line of atoms along x.", "steps": [{"band": 1, "cations_in_the_rows_that_reverse": {"Al": 4}, "barrier_upwards_and_downwards_eV": {"r²SCAN+rVV10": [1.036, 1.012], "r²SCAN": [1.038, 1.015], "PBEsol": [0.948, 0.927], "LDA": [0.985, 0.964], "HSE06": [1.022, 0.998]}}, {"band": 2, "cations_in_the_rows_that_reverse": {"Sc": 1, "Al": 3}, "barrier_upwards_and_downwards_eV": {"r²SCAN+rVV10": [0.786, 0.832], "r²SCAN": [0.795, 0.841], "PBEsol": [0.725, 0.768], "LDA": [0.749, 0.792], "HSE06": [0.781, 0.828]}}, {"band": 3, "cations_in_the_rows_that_reverse": {"Al": 4}, "barrier_upwards_and_downwards_eV": {"r²SCAN+rVV10": [1.068, 1.033], "r²SCAN": [1.065, 1.037], "PBEsol": [0.981, 0.937], "LDA": [1.018, 0.968], "HSE06": [1.055, 1.021]}}], "in_r²SCAN+rVV10": {"lattice_Å": {"a": 3.139, "c": 4.997}, "shift_between_the_domains_as_a_share_of_the_pure_host's": 0.991, "wall's_area_in_the_cell_Å2": 83.0, "pure_host's_wall_energy_mJ_per_m2": 292, "bonds_and_charges": {"about": "An ion's neighbours are the counter-ions within 1.27 times the mean of its three shortest bonds.", "in_a_single_domain": {"Al": {"ions_by_number_of_neighbours": {"4": 99}, "shortest_mean_longest_bond_Å": [1.837, 1.895, 1.953], "least_and_most_Bader_charge": [2.5, 2.5]}, "N": {"least_and_most_Bader_charge": [-2.5, -2.16]}, "Sc": {"ions_by_number_of_neighbours": {"4": 9}, "shortest_mean_longest_bond_Å": [2.016, 2.05, 2.093], "least_and_most_Bader_charge": [1.87, 1.89]}}, "within_2.9_Å_of_the_walls": {"Al": {"ions_by_number_of_neighbours": {"4": 44}, "shortest_mean_longest_bond_Å": [1.83, 1.889, 1.99], "least_and_most_Bader_charge": [2.5, 2.51]}, "N": {"least_and_most_Bader_charge": [-2.51, -2.15]}, "Sc": {"ions_by_number_of_neighbours": {"4": 4}, "shortest_mean_longest_bond_Å": [1.996, 2.047, 2.116], "least_and_most_Bader_charge": [1.88, 1.89]}}}}, "gap_on_the_k-mesh,_which_misses_Γ,_in_a_single_domain_and_with_the_walls_eV": {"r²SCAN+rVV10": [4.78, 4.71], "HSE06": [5.7, 5.61]}, "structure_in_r²SCAN+rVV10": {"about": "The atoms within 2.9 Å of the plane where the domains were joined, in Å.", "cell": [[9.995, 0.0, 0.0], [0.0, 8.306, 0.0], [-0.014, 2.954, 27.809]], "atoms": ["Sc -0.364 2.405 -2.806", "N 2.623 2.385 -2.771", "Al 4.561 2.354 -2.707", "N 7.565 2.384 -2.739", "Al 2.099 4.198 -2.403", "N 0.224 4.328 -2.383", "Al 7.031 4.165 -2.429", "N 5.130 4.147 -2.418", "Al -0.431 7.674 -1.749", "N 2.680 7.694 -1.732", "Al 4.567 7.713 -1.690", "N 7.665 7.717 -1.731", "Al 2.116 1.151 -1.415", "N 0.225 1.052 -1.462", "Al 7.063 1.168 -1.411", "N 5.140 1.170 -1.365", "Al -0.435 4.860 -0.719", "N 2.667 4.779 -0.711", "Al 4.579 4.782 -0.728", "N 7.635 4.788 -0.775", "Al 2.073 6.522 -0.375", "N 0.153 6.568 -0.350", "Al 7.064 6.518 -0.397", "N 5.150 6.517 -0.373", "Sc 0.128 1.780 0.419", "N 2.243 1.779 0.366", "Al 5.262 1.795 0.393", "N 7.251 1.790 0.393", "Al 2.768 3.532 0.711", "N -0.363 3.721 0.755", "Al 7.724 3.607 0.686", "N 4.691 3.538 0.691", "Al 0.255 7.099 1.465", "N 2.182 7.128 1.423", "Al 5.246 7.119 1.411", "N 7.167 7.114 1.389", "Al 2.779 0.583 1.712", "N -0.386 0.476 1.901", "Al 7.738 0.531 1.755", "N 4.673 0.585 1.691", "Al 0.296 4.182 2.433", "N 2.198 4.157 2.403", "Al 5.238 4.178 2.356", "N 7.104 4.262 2.302", "Al 2.762 5.935 2.754", "N -0.330 5.916 2.805", "Al 7.764 5.957 2.738", "N 4.652 5.920 2.734"]}, "run_times": ["r²SCAN+rVV10 relaxation of the unit cell, with starts or steps proposed by the learned potential PET-MAD, and its Berry phases (4 atoms): 26 s on 8 vCPUs (AMD EPYC).", "r²SCAN+rVV10 relaxations and elastic bands of a clean wall in the DFT code, with starts or steps proposed by the learned potential PET-MAD (108 atoms): 710 s on 8 vCPUs (AMD EPYC).", "r²SCAN+rVV10 single points, with a search for lower electronic states (108 atoms): 142 s on 8 vCPUs (AMD EPYC).", "r²SCAN+rVV10 relaxations of the alloy's two single domains, in the DFT code, with starts or steps proposed by the learned potential PET-MAD (216 atoms): 358 s on 16 vCPUs (AMD EPYC).", "r²SCAN+rVV10 relaxations of the alloy with the wall at one place, in the DFT code, with starts or steps proposed by the learned potential PET-MAD, 5 runs (216 atoms): 176 to 364 s each on 16 vCPUs (AMD EPYC).", "r²SCAN+rVV10 elastic bands of one step of the wall, in the DFT code, with starts or steps proposed by the learned potential PET-MAD, 3 runs (216 atoms): 725 to 1,608 s each on 16 vCPUs (AMD EPYC).", "r²SCAN+rVV10 single points, with a search for lower electronic states (216 atoms): 1,353 s on 16 vCPUs (AMD EPYC).", "r²SCAN relaxation of the unit cell, with starts or steps proposed by the learned potential PET-MAD, and its Berry phases (4 atoms): 22 s on 8 vCPUs (AMD EPYC).", "r²SCAN single points, with a search for lower electronic states (216 atoms): 1,081 s on 16 vCPUs (AMD EPYC).", "PBEsol relaxation of the unit cell, with starts or steps proposed by the learned potential PET-MAD, and its Berry phases (4 atoms): 20 s on 8 vCPUs (AMD EPYC).", "PBEsol single points, with a search for lower electronic states (216 atoms): 268 s on 16 vCPUs (AMD EPYC).", "LDA relaxation of the unit cell, with starts or steps proposed by the learned potential PET-MAD, and its Berry phases (4 atoms): 17 s on 8 vCPUs (AMD EPYC).", "LDA single points, with a search for lower electronic states (216 atoms): 313 s on 16 vCPUs (AMD EPYC).", "HSE06 relaxation of the unit cell, with starts or steps proposed by the learned potential PET-MAD (4 atoms): 19 s on 8 vCPUs (AMD EPYC).", "HSE06 single points, with a search for lower electronic states (216 atoms): 132 s on one H200."]}